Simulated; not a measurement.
{"formula": "Ni3S2", "space_group": "R32", "property": "relaxed structure and ground state", "method": {"name": "r²SCAN+rVV10", "program": "dft", "in_general": "The crystal is relaxed with density functional theory in a plane-wave PAW code, using r²SCAN+rVV10, with spin. That is r²SCAN, a meta-GGA functional, with the nonlocal rVV10 term for dispersion forces. DFT starts from a learned potential's guess (PET-MAD or PET-OMat) where that lies near the starting structure, and from the starting structure too where the guess goes far. A few collinear magnetic orders are tried wherever a moment survives, and the relaxation keeps the starting symmetry unless such an order lowers it. All this is at 0 K, for perfectly ordered crystals, without zero-point energy, spin–orbit coupling or a Hubbard U."}, "structure": {"cell": {"a": 5.657, "c": 7.024}, "sites": [["Ni", "9d", 0.7452, 0, 0], ["S", "6c", 0, 0, 0.247]], "relaxed_in": "r²SCAN+rVV10", "starting_structure": "a measured one from the Crystallography Open Database", "before_relaxation": {"space_group": "R32", "cell": {"a": 5.746, "c": 7.135}, "sites": [["Ni", "9d", 0.747, 0, 0], ["S", "6c", 0, 0, 0.245]]}}, "values": {"volume_Å3_per_atom": 12.98, "density_g_per_cm3": 6.15, "formation_energy_eV_per_atom": -0.445, "cohesive_energy_eV_per_atom": 4.62, "band_gap_eV": 0.0, "magnetic_order": "none"}, "measured": ["Measured at an unlisted temperature: a = 5.746 Å and c = 7.135 Å (Fleet, American Mineralogist 62, 341, 1977; COD 9000564). The relaxed volume is 4.6% smaller. In the measured cell, the relaxed fractional coordinates put every atom within 0.02 Å of its measured place."], "notes_on_the_results": {"notes": ["Relaxed Ni₃S₂: space group R32, 5 atoms in the primitive cell, 12.98 Å³ per atom, 6.15 g/cm³", "Neighbours: Ni has 4 S (2 at 2.23 and 2 at 2.26 Å) and 4 Ni (2 at 2.46 and 2 at 2.50 Å) [NiS₄ tetrahedron, angles 101 to 127°]. S has 6 Ni (3 at 2.23 and 3 at 2.26 Å).", "Formation energy: −0.445 eV per atom, from ferromagnetic fcc Ni (space group Fm-3m) and orthorhombic S₈ (space group Fddd).", "Cohesive energy: 4.62 eV per atom, from free atoms. The elements' own are Ni 4.91, S 3.08. The calculated values leave out spin–orbit coupling.", "Magnetism: no moments. No lower state came from starting with parallel spins.", "Band gap (r²SCAN+rVV10): none, so it is a metal. The density of states at the Fermi level, averaged over about 0.1 eV, is 0.40 per eV per atom."]}, "run_times": {"this_calculation": ["The learned potential PET-OMat, first guess at the structure, which DFT may not use (5 atoms): 16 s on 4 vCPUs (Intel Xeon).", "r²SCAN+rVV10 single point, 5 runs (5 atoms): from 7 s (500 k-points, light settings) to 57 s (500 k-points, spin-polarised, light settings) on 4 vCPUs (Intel Xeon), summing to 2.0 min.", "r²SCAN+rVV10 relaxation (5 atoms, 9×9×9 k-mesh, 4 steps): 50 s on 4 vCPUs (Intel Xeon).", "r²SCAN+rVV10 single point with band energies (5 atoms, 686 k-points, bands at 371 k-points): 29 s on 4 vCPUs (Intel Xeon).", "Together these used 15 vCPU-minutes."]}}